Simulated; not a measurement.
{"material": "amorphous SiO₂/largely crystalline HfO₂ with an oxide layer of 75% Th and 25% Sr", "family": "dipole layers between amorphous silica and largely crystalline hafnia", "design": {"dopant": "Sr", "codopant": "Th", "share": 75}, "added_cations_1e14_per_cm2": {"Sr": 1.81, "Th": 5.44}, "method": "Learned potentials made this structure. NEP89 quenched the two films, and PET-MAD relaxed them, and then, with every mass set to 25 u, melted the middle of the stack at 5000 K, held it at 3200 K for 4.5 ps, cooled it to 1400 K in 9 ps and then to 100 K, and relaxed it. r²SCAN at 500 eV (PAW, Γ point, dipole correction) then relaxed it for up to 12 steps, towards 0.12 eV/Å. Atoms tagged 0 stayed where the potentials put them, and those tagged 2 moved as one body. The undoped stacks' and crystalline oxides' values were calculated beforehand in the DFT code, with the same PAW files. A threshold shift is the vacuum step of a blank, which is the same stack with a layer of HfO₂, less this stack's.", "check_against_measurements": "This method missed its check: for six elements, differences between mean shifts were 0.32 V off, where 0.25 was allowed and predicting no change gives 0.44. That supports a large change's direction, and not its size. The other quantities are unchecked. Measured with Sr alone, in other stacks: the most negative of five caps of unknown dose (Kirsch et al., Applied Physics Letters, 2008), whose shifts were 0.25 to 0.6 V in size (Sivasubramani et al., VLSI Symposium 2007). No measured shift was compared for Th.", "limits": "There is no silicon channel, gate metal or fixed charge, and the layer was put at the interface by hand. The potentials have no explicit long-range electrostatics. PET-MAD's energies favour large dipoles more than r²SCAN's do, so it probably exaggerates differences between layers. The slab's free faces can set its gap. The melt's height is fixed by an assumed volume for each oxide, which the added thickness mostly repeats.", "note": "This is one small glass. Its step scatters from glass to glass by 0.6 to 1.2 V, depending on the layer, so only the mean of many is a prediction. A state's shares are as the DFT code divides it among the atoms, and another division would give other shares.", "zero_of_the_shifts": "The blank only adds HfO₂ to HfO₂, which should shift nothing, yet its vacuum step lies 0.26 ± 0.05 V from that of the stack with no layer, for an unknown cause. So the zero of these shifts is unsure by about that much, and those from the blank were mostly more negative than the measured ones.", "threshold_shift_of_all_cells_V": {"mean": -0.555, "standard_error": 0.072, "cells": 128, "mean_from_the_stack_with_no_layer": -0.291}, "r2SCAN": {"vacuum_step_hafnia_less_silica_eV": -1.395, "slab_gap_eV": 3.473, "highest_filled_state_shares": {"O": 0.94, "Si": 0.02, "Hf": 0.01, "Th": 0.01, "Sr": 0.02}, "lowest_empty_state_shares": {"O": 0.36, "Si": 0.0, "Hf": 0.44, "Th": 0.2, "Sr": 0.0}, "threshold_shift_V": -0.164, "largest_force_left_eV_per_angstrom": 0.119, "dopants": {"Sr": {"effective_coordination_number": 4.96, "oxygen_bond_angstrom": 2.515, "share_of_its_oxygens_on_Si": 0.92, "share_of_its_oxygens_on_Hf": 0.33}, "Th": {"effective_coordination_number": 5.78, "oxygen_bond_angstrom": 2.35, "share_of_its_oxygens_on_Si": 0.23, "share_of_its_oxygens_on_Hf": 0.77}}, "Si_O_Si_bridges": 41, "oxygens_on_one_Si": 13, "O_O_bonds": 0}, "structure_from_the_learned_potentials": {"cell_angstrom": [10.5, 10.5, 29.0], "elements": "O O Si O O O O Si Si O O Si O O O Si O O Si Si Si O O Si O O O Si O O Si Si O O O O O Si Si O O O Si Si O O Si O O Si O O O O O O O O O Si O Si Si O O O O Si Si O O Si O Hf O Hf O Hf Hf O O Hf Hf O O O O Hf O O O O O O O Hf O Hf O Hf O Hf O O Hf O O Hf O O O Hf O Hf O O O O O Hf O O O Hf O O O O Hf Hf O Hf Hf Hf O O O Hf O O O O O Hf Th O O Th O Th Sr O O O O Th O O O Th O O O O Sr Th", "tags": "0111010001010011100100100000110011000100101011101110101000011010111101111122111211212222112221121111121221112222222211111211121212211212222112221111111111111111111111", "positions_angstrom": [[2.293, 9.936, 7.019], [7.569, 0.746, 10.166], [5.993, 6.084, 12.606], [2.593, 5.732, 10.507], [10.026, 10.475, 7.224], [1.113, 6.587, 12.352], [7.614, 9.796, 5.915], [3.198, 8.731, 6.424], [0.568, 2.601, 8.492], [6.964, 2.079, 13.604], [9.346, 1.275, 5.127], [3.731, 10.058, 11.204], [1.461, 1.271, 8.5], [9.196, 4.045, 5.258], [6.485, 5.666, 11.076], [6.375, 6.629, 9.623], [0.538, 8.972, 11.869], [6.15, 9.936, 8.071], [1.002, 10.329, 7.918], [9.948, 3.645, 12.452], [3.392, 6.002, 7.3], [3.493, 7.612, 7.577], [4.771, 6.928, 9.765], [0.441, 7.893, 5.624], [5.853, 1.203, 6.109], [0.282, 7.858, 7.266], [1.754, 5.787, 7.367], [6.083, 5.442, 6.566], [9.858, 7.906, 13.807], [4.903, 0.183, 10.227], [0.398, 6.431, 8.076], [9.341, 2.633, 6.048], [7.38, 7.806, 9.884], [3.854, 3.351, 10.617], [2.081, 8.043, 5.352], [0.166, 2.857, 6.95], [4.703, 9.292, 5.942], [3.069, 4.179, 9.58], [6.062, 10.117, 6.454], [10.09, 9.16, 5.043], [0.051, 4.53, 11.195], [6.029, 2.026, 8.57], [3.736, 6.998, 10.944], [9.2, 10.286, 5.819], [0.922, 9.435, 9.28], [1.555, 3.731, 9.137], [0.905, 10.072, 10.769], [9.614, 5.577, 7.48], [10.014, 0.411, 10.875], [7.095, 0.782, 14.529], [9.657, 2.418, 9.262], [6.267, 6.156, 8.009], [7.999, 1.371, 15.76], [4.55, 5.86, 6.099], [4.351, 10.193, 12.666], [10.116, 6.56, 5.112], [7.469, 5.895, 5.793], [5.995, 3.833, 6.57], [8.076, 2.392, 7.027], [6.163, 0.559, 9.265], [5.699, 4.891, 13.679], [9.087, 5.544, 5.904], [8.986, 1.588, 10.466], [3.85, 4.76, 8.27], [2.304, 0.352, 11.071], [4.387, 6.694, 12.395], [6.721, 7.384, 13.269], [0.921, 5.833, 10.977], [6.465, 2.39, 7.052], [8.94, 2.573, 11.718], [0.351, 6.6, 9.668], [0.838, 8.0, 13.168], [7.857, 7.352, 18.638], [7.814, 0.665, 19.85], [4.532, 0.529, 21.948], [8.024, 1.791, 23.527], [8.039, 6.109, 15.58], [0.92, 6.231, 19.954], [6.371, 3.229, 18.484], [6.27, 2.942, 23.956], [4.947, 1.72, 17.955], [6.344, 8.632, 18.088], [9.77, 4.377, 22.424], [9.967, 4.687, 20.131], [4.531, 5.779, 21.942], [9.777, 0.5, 23.901], [1.02, 0.534, 21.943], [4.526, 7.038, 23.524], [0.717, 7.059, 18.101], [3.294, 9.837, 15.965], [9.779, 8.192, 23.954], [8.027, 8.507, 22.14], [4.528, 8.506, 22.135], [6.282, 4.769, 20.191], [3.809, 7.053, 16.016], [4.524, 1.791, 23.527], [8.037, 9.908, 18.285], [4.348, 5.719, 19.768], [4.274, 4.426, 18.221], [8.226, 7.997, 15.082], [6.036, 3.543, 16.399], [1.021, 1.792, 23.525], [2.774, 1.785, 19.694], [1.02, 3.258, 22.134], [1.023, 7.042, 23.52], [2.223, 4.368, 16.238], [2.777, 7.079, 19.741], [1.422, 2.694, 15.046], [6.28, 0.501, 23.898], [4.523, 3.253, 22.132], [2.773, 5.749, 23.886], [9.776, 9.629, 22.427], [8.019, 5.784, 21.943], [2.772, 4.372, 22.421], [8.021, 3.258, 22.136], [1.015, 5.782, 21.94], [6.395, 8.437, 16.127], [2.849, 9.812, 20.294], [9.733, 10.038, 20.247], [4.104, 1.151, 16.245], [5.565, 0.375, 15.059], [2.774, 8.189, 23.952], [2.556, 4.628, 20.26], [4.52, 0.642, 19.749], [9.76, 7.268, 20.233], [6.274, 5.749, 23.9], [6.267, 9.804, 20.223], [6.274, 8.191, 23.957], [9.657, 8.482, 18.55], [6.279, 9.624, 22.429], [8.032, 0.534, 21.945], [1.176, 0.436, 19.862], [8.197, 5.684, 19.702], [6.272, 4.376, 22.426], [0.616, 0.909, 15.091], [9.771, 2.943, 23.954], [2.774, 0.5, 23.894], [8.025, 7.039, 23.528], [2.773, 2.941, 23.952], [4.579, 9.741, 18.215], [6.141, 1.912, 20.149], [1.026, 8.509, 22.13], [9.77, 5.75, 23.896], [2.777, 9.625, 22.427], [4.444, 8.689, 14.425], [3.604, 2.6, 14.81], [2.269, 1.78, 16.935], [8.131, 3.976, 15.425], [3.201, 8.516, 10.914], [1.82, 3.392, 18.327], [8.316, 8.876, 11.762], [5.078, 7.128, 18.576], [0.239, 1.881, 18.862], [9.052, 4.462, 13.476], [9.394, 8.765, 16.509], [9.853, 0.843, 16.82], [2.19, 8.34, 13.929], [8.018, 2.033, 18.434], [0.759, 3.077, 13.212], [2.824, 8.294, 17.765], [0.898, 9.733, 18.229], [10.292, 3.164, 16.26], [7.836, 4.615, 18.093], [7.727, 9.874, 13.991], [4.892, 2.55, 12.608], [4.329, 4.846, 15.807]]}, "structure_after_r2SCAN": {"cell_angstrom": [10.5, 10.5, 29.0], "elements": "O O Si O O O O Si Si O O Si O O O Si O O Si Si Si O O Si O O O Si O O Si Si O O O O O Si Si O O O Si Si O O Si O O Si O O O O O O O O O Si O Si Si O O O O Si Si O O Si O Hf O Hf O Hf Hf O O Hf Hf O O O O Hf O O O O O O O Hf O Hf O Hf O Hf O O Hf O O Hf O O O Hf O Hf O O O O O Hf O O O Hf O O O O Hf Hf O Hf Hf Hf O O O Hf O O O O O Hf Th O O Th O Th Sr O O O O Th O O O Th O O O O Sr Th", "tags": "0111010001010011100100100000110011000100101011101110101000011010111101111122111211212222112221121111121221112222222211111211121212211212222112221111111111111111111111", "positions_angstrom": [[2.293, 9.936, 7.019], [7.542, 0.705, 10.14], [5.912, 5.916, 12.534], [2.554, 5.68, 10.488], [10.026, 10.475, 7.224], [1.036, 6.467, 12.338], [7.614, 9.796, 5.915], [3.198, 8.731, 6.424], [0.568, 2.601, 8.492], [6.801, 1.826, 13.487], [9.346, 1.275, 5.127], [3.681, 9.983, 11.172], [1.461, 1.271, 8.5], [9.196, 4.045, 5.258], [6.409, 5.547, 11.001], [6.335, 6.582, 9.622], [0.449, 8.854, 11.792], [6.15, 9.936, 8.071], [1.002, 10.329, 7.918], [9.873, 3.606, 12.393], [3.392, 6.002, 7.3], [3.493, 7.612, 7.577], [4.733, 6.899, 9.74], [0.441, 7.893, 5.624], [5.853, 1.203, 6.109], [0.282, 7.858, 7.266], [1.754, 5.787, 7.367], [6.083, 5.442, 6.566], [9.74, 7.798, 13.725], [4.844, 0.159, 10.2], [0.398, 6.431, 8.076], [9.341, 2.633, 6.048], [7.329, 7.757, 9.915], [3.829, 3.31, 10.587], [2.081, 8.043, 5.352], [0.166, 2.857, 6.95], [4.703, 9.292, 5.942], [3.056, 4.164, 9.566], [6.062, 10.117, 6.454], [10.09, 9.16, 5.043], [-0.069, 4.498, 11.118], [6.029, 2.026, 8.57], [3.68, 6.952, 10.899], [9.2, 10.286, 5.819], [0.91, 9.424, 9.263], [1.534, 3.744, 9.123], [0.857, 10.013, 10.767], [9.614, 5.577, 7.48], [9.98, 0.37, 10.869], [6.918, 0.579, 14.469], [9.656, 2.376, 9.252], [6.267, 6.156, 8.009], [7.871, 1.166, 15.66], [4.55, 5.86, 6.099], [4.316, 10.063, 12.626], [10.116, 6.56, 5.112], [7.469, 5.895, 5.793], [5.995, 3.833, 6.57], [8.076, 2.392, 7.027], [6.126, 0.552, 9.264], [5.543, 4.713, 13.559], [9.087, 5.544, 5.904], [8.955, 1.544, 10.441], [3.85, 4.76, 8.27], [2.253, 0.29, 11.103], [4.338, 6.637, 12.343], [6.684, 7.164, 13.23], [0.863, 5.763, 10.942], [6.465, 2.39, 7.052], [8.859, 2.527, 11.686], [0.338, 6.596, 9.66], [0.727, 7.895, 13.107], [7.636, 7.164, 18.536], [7.641, 0.471, 19.694], [4.332, 0.297, 21.798], [7.824, 1.559, 23.377], [7.906, 5.906, 15.543], [0.72, 5.979, 19.803], [6.187, 3.058, 18.377], [6.07, 2.71, 23.806], [4.552, 1.766, 17.918], [6.169, 8.495, 17.985], [9.57, 4.144, 22.275], [9.768, 4.439, 20.004], [4.331, 5.546, 21.793], [9.577, 0.268, 23.751], [0.82, 0.302, 21.794], [4.326, 6.806, 23.374], [0.528, 6.82, 17.964], [3.108, 9.563, 15.886], [9.579, 7.959, 23.804], [7.827, 8.275, 21.991], [4.328, 8.273, 21.986], [6.081, 4.576, 20.04], [3.638, 6.853, 15.917], [4.324, 1.559, 23.377], [7.884, 9.718, 18.139], [4.143, 5.577, 19.64], [4.082, 4.418, 18.035], [8.055, 7.752, 14.971], [5.911, 3.389, 16.3], [0.821, 1.559, 23.376], [2.519, 1.568, 19.638], [0.82, 3.026, 21.984], [0.823, 6.81, 23.371], [2.053, 4.079, 16.133], [2.541, 6.873, 19.652], [1.301, 2.44, 14.874], [6.08, 0.268, 23.749], [4.323, 3.02, 21.982], [2.573, 5.517, 23.736], [9.576, 9.396, 22.278], [7.819, 5.552, 21.794], [2.572, 4.14, 22.272], [7.821, 3.025, 21.986], [0.815, 5.55, 21.791], [6.234, 8.21, 16.034], [2.673, 9.579, 20.108], [9.537, 9.774, 20.12], [3.9, 0.877, 16.238], [5.416, 0.197, 15.087], [2.574, 7.957, 23.802], [2.378, 4.403, 20.104], [4.309, 0.503, 19.628], [9.569, 7.024, 20.098], [6.074, 5.517, 23.75], [6.076, 9.612, 20.062], [6.074, 7.958, 23.808], [9.458, 8.241, 18.421], [6.079, 9.392, 22.28], [7.832, 0.301, 21.796], [0.956, 0.188, 19.721], [8.008, 5.482, 19.577], [6.072, 4.144, 22.277], [0.47, 0.67, 14.77], [9.571, 2.71, 23.804], [2.574, 0.267, 23.745], [7.825, 6.806, 23.378], [2.573, 2.708, 23.802], [4.45, 9.748, 17.977], [5.949, 1.71, 20.027], [0.826, 8.276, 21.98], [9.57, 5.518, 23.746], [2.577, 9.392, 22.277], [4.334, 8.493, 14.365], [3.451, 2.31, 14.751], [1.985, 1.436, 16.787], [8.042, 3.755, 15.394], [3.127, 8.459, 10.849], [1.642, 3.107, 18.195], [8.28, 8.86, 11.736], [4.832, 7.107, 18.571], [0.014, 1.594, 18.694], [8.991, 4.374, 13.462], [9.235, 8.559, 16.389], [9.784, 0.528, 16.565], [2.092, 8.233, 13.829], [7.768, 1.838, 18.286], [0.723, 3.015, 13.063], [2.65, 8.101, 17.679], [0.706, 9.482, 18.089], [10.154, 2.862, 16.084], [7.708, 4.414, 17.984], [7.512, 9.658, 13.938], [4.742, 2.353, 12.565], [4.157, 4.632, 15.699]]}, "run_times": ["melt and quench of 2 cells with the learned potential PET-MAD, 64 runs (166 atoms): 2,112 to 5,669 s each on 4 vCPUs (AMD EPYC, Intel Xeon).", "r²SCAN relaxation, 128 runs (166 atoms): 172 to 1,540 s each on 16 vCPUs (AMD EPYC, Intel Xeon).", "HSE06 single point, 4 runs (166 atoms): 456 to 964 s each on 16 vCPUs (AMD EPYC, Intel Xeon)."]}